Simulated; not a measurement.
{"material": "amorphous Zr₆₆Hf₃₄ oxide", "nominal_atomic_percent": {"Hf": 11.33, "O": 66.67, "Zr": 22.0}, "how_its_cells_were_made": "The learned potential PET-MAD-S 1.6 cooled 6 melts of about 100 atoms (starting temperature 4300 to 4500 K) at 94 to 99 K/ps, with its pressure corrected to DFT's, to 45% of their starting temperature, and then to 300 K in a few ps. VASP, in r²SCAN+rVV10 without spin, then relaxed each glass's atoms and volume at 0 K. Springs kept the hot anions from pairing. So fast a quench leaves more disorder than a real glass has, and the composition may really crystallise or unmix.", "cell": "Number 2 of 6. One cell's values scatter about the glass's.", "atoms_in_the_cell": {"Hf": 12, "O": 68, "Zr": 22}, "structure": {"method": "A learned potential's quench, last relaxed in r²SCAN+rVV10 by our DFT code.", "cubic_cell_side_angstrom": 10.765, "positions_angstrom": {"Hf": [[5.02, 8.24, 8.76], [0.79, 1.43, 7.9], [7.81, 0.32, 1.66], [3.99, 5.75, 0.79], [1.54, 9.06, 7.7], [0.46, 1.48, 1.03], [8.18, 2.15, 9.82], [5.07, 9.06, 2.83], [7.57, 9.92, 8.25], [0.8, 6.04, 10.26], [8.31, 2.83, 6.89], [5.46, 1.7, 7.79]], "O": [[2.52, 0.15, 4.46], [7.5, 1.18, 7.97], [6.91, 3.31, 8.58], [5.3, 6.58, 10.19], [5.09, 5.55, 4.89], [2.67, 7.74, 4.33], [9.83, 7.42, 0.27], [4.79, 6.47, 7.68], [10.31, 4.75, 0.4], [9.1, 9.59, 1.35], [7.54, 5.92, 8.81], [2.81, 5.12, 5.93], [6.11, 10.06, 1.41], [5.02, 2.73, 3.71], [8.55, 1.76, 5.24], [4.99, 0.15, 3.84], [7.01, 8.09, 3.17], [4.75, 4.09, 10.4], [0.08, 3.95, 5.66], [0.22, 1.3, 5.96], [8.6, 0.06, 9.94], [6.07, 0.01, 6.12], [0.55, 9.34, 5.9], [6.35, 2.85, 6.08], [8.92, 8.27, 8.78], [2.35, 0.12, 7.42], [1.3, 1.98, 10.03], [7.71, 10.55, 3.78], [1.7, 2.14, 2.33], [2.61, 2.92, 4.5], [10.23, 6.32, 3.32], [9.51, 8.77, 4.17], [3.49, 10.02, 1.84], [5.26, 4.83, 2.09], [7.22, 2.04, 2.59], [3.69, 8.79, 7.17], [1.73, 3.18, 7.73], [10.1, 3.63, 3.22], [2.29, 6.89, 0.72], [5.11, 8.52, 4.88], [0.71, 8.42, 2.48], [6.72, 8.69, 9.94], [7.9, 6.33, 1.51], [9.68, 2.45, 8.4], [10.41, 5.95, 8.46], [10.37, 6.5, 5.91], [4.12, 1.64, 9.38], [6.69, 8.29, 7.31], [8.46, 4.77, 6.58], [4.44, 3.69, 7.74], [8.58, 9.8, 6.45], [7.46, 3.76, 0.36], [2.16, 5.35, 8.91], [7.83, 6.89, 5.34], [0.81, 10.38, 0.52], [3.74, 9.15, 10.13], [2.37, 4.46, 0.43], [4.25, 1.7, 1.27], [4.65, 7.23, 2.18], [6.56, 1.36, 0.1], [1.11, 8.23, 9.64], [1.81, 7.2, 6.81], [5.54, 10.45, 8.69], [4.14, 1.63, 6.23], [9.29, 2.0, 0.86], [7.74, 4.72, 3.49], [0.06, 10.33, 8.49], [10.44, 0.85, 3.25]], "Zr": [[3.74, 6.98, 5.87], [9.28, 7.84, 2.37], [9.4, 5.07, 4.69], [9.77, 10.69, 4.93], [8.93, 4.27, 1.66], [6.28, 6.11, 3.38], [3.43, 1.43, 3.19], [2.83, 3.36, 9.54], [3.89, 10.44, 5.8], [5.8, 2.99, 1.44], [6.55, 1.43, 4.54], [4.19, 3.67, 5.55], [4.74, 0.13, 10.69], [8.72, 6.72, 7.28], [7.78, 7.1, 10.36], [2.07, 8.84, 1.04], [5.66, 4.97, 8.79], [0.71, 7.81, 4.59], [10.11, 9.36, 10.16], [0.64, 2.47, 4.28], [1.09, 5.2, 7.11], [7.2, 8.85, 5.23]]}}, "density": {"method": "The volume that VASP's r²SCAN+rVV10 gave after the learned potential's quench.", "known_error": "It was 4% from the measured density (root mean square) in 45 oxide glasses and dense films.", "g_per_cm3": 6.97}, "thermal_conductivity": {"method": "Calculated by the harmonic theory of Allen and Feldman, in r²SCAN+rVV10 without spin, by our plane-wave PAW DFT code. That relaxed the cell's atoms again at its volume, to 0.003 eV/Å, and found its force constants by perturbation theory, at 500 eV and Γ. They were interpolated to 4×4×4 wavevectors, with the long-ranged forces of the Born charges. A mode's diffusivity sums its couplings to the others by the heat flux, and we gave that sum's delta function a Gaussian's standard deviation of 1.1 meV, which is four spacings of the lower half of the modes. The modes have Bose–Einstein statistics, and the structure is frozen at every temperature. Anharmonicity, the long free paths of sound waves, any electrons' heat and a film's interfaces are left out.", "known_error": "It usually reads low, and it failed its check on films. For about 55 bulk oxide glasses at room temperature, it gave a median 0.8 of the measured value, and 0.65 to 1.1 for eight in ten. About a quarter of those were measured as diffusivities, which we multiplied by our own heat capacities. For 19 oxide and nitride films the median was 0.8 too, but that range was 0.5 to 1.6, and it predicted the changes between one laboratory's films no better than assuming none. In–Zn and In–Ga–Zn oxides read 0.45 to 0.75, and no oxide of Hf or Zr could be checked. Other temperatures are nearly unchecked, and the cold values can be much lower still, as Si₃N₄'s was at 100 K.", "at_300_k_w_per_m_k": 0.915, "along_x_y_and_z_at_300_k_w_per_m_k": [0.906, 0.966, 0.873], "by_temperature_w_per_m_k": {"100 K": 0.429, "150 K": 0.616, "200 K": 0.752, "250 K": 0.848, "300 K": 0.915, "400 K": 0.997, "500 K": 1.04, "600 K": 1.07}}, "dielectric_response": {"method": "Perturbation theory in r²SCAN+rVV10 by our DFT code, on a shifted 2×2×2 mesh, with the ions' part from the harmonic modes at Γ. One soft mode can dominate that part in a cell.", "known_error": "These weren't themselves checked against measurements. In 356 oxide cells both constants were a median 2% above those of a method in VASP, whose static constant erred by about 25% against measured oxides. That one was 1.6 to 1.8 times too high for five of nine films with much La or Zr, and only 0.4 to 0.6 of the four highest measured constants, those of Nb₂O₅, SrTa₂O₆, LaLuO₃ and a bismuth borate.", "electronic_dielectric_constant": 4.65, "static_dielectric_constant": 26.6, "mean_born_charges_e": {"Hf": 5.01, "O": -2.54, "Zr": 5.11}}, "run_times": ["r²SCAN+rVV10 relaxation, perturbation theory with a field and Allen–Feldman sums in our DFT code (102 atoms): 719 s on 16 vCPUs (AMD EPYC)."]}